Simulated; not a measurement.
{"formula": "V12RuGe3", "space_group": "Pmmm", "property": "plasma frequency and Fermi velocity", "method": {"name": "r²SCAN", "program": "The DFT code and BoltzTraP2 26.3.1", "known_error": "In our tests on 28 metals, its plasma frequencies missed the measured ones by 13% in the median and were mostly too high, most of all in the magnets Fe and FeSn, at 1.7 and 2.6 times the measured."}, "notes": ["BoltzTraP2 interpolated the bands from 2940 irreducible k-points. The sums over the Fermi surface are at 300 K, without spin–orbit coupling. The plasma frequency is Drude's, unscreened. All electrons are taken to have one mean free path λ, which isn't calculated. Correlations that make electrons heavier are left out."], "structure": {"cell": {"a": 4.738, "b": 4.734, "c": 9.468}, "sites": [["V", "2m", 0, 0.2522, 0], ["V", "2n", 0, 0.2473, 0.5], ["V", "2s", 0.5, 0, 0.1189], ["V", "2s", 0.5, 0, 0.3704], ["V", "4x", 0.253, 0.5, 0.2486], ["Ru", "1f", 0.5, 0.5, 0], ["Ge", "1h", 0.5, 0.5, 0.5], ["Ge", "2q", 0, 0, 0.2513]], "relaxed_in": "r²SCAN", "starting_structure": "a calculated one from the Alexandria database"}, "values": {"plasma_frequency_eV": 2.22, "rms_fermi_velocity_1e5_m_per_s": 1.69, "resistivity_times_mean_free_path_1e-16_ohm_m2": 18.7, "lowest_plasma_frequency_eV": 2.04, "highest_plasma_frequency_eV": 2.32, "resistivity_times_mean_free_path_along_best_axis_1e-16_ohm_m2": 16.5, "resistivity_times_mean_free_path_along_worst_axis_1e-16_ohm_m2": 22.6}, "ground_state": {"method": "r²SCAN", "program": "dft", "energy_above_hull_meV_per_atom": 10, "magnetic_order": "none"}, "notes_on_the_results": {"notes": ["The plasma frequency is 2.32 eV along b, 2.30 along a and 2.04 along c, with a root mean square of 2.22. On their own k-mesh, these sums have 0.88 states per eV and atom at the Fermi level.", "The resistivity times λ is 16.5 × 10⁻¹⁶ Ω m² along b, 18.0 along a and 22.6 along c, with a harmonic mean of 18.7."]}, "run_times": {"this_property": ["r²SCAN single point with band energies, 12 runs (16 atoms, 216 k-points): from 14 s (bands at 80 k-points) to 53 s (bands at 980 k-points) on 16 vCPUs (AMD EPYC), summing to 6.8 min.", "BoltzTraP2, band interpolation and Boltzmann transport, 5 runs (16 atoms, 14 bands): from 4 s (180 irreducible k-points) to 68 s (2,940 irreducible k-points) on 4 vCPUs, summing to 1.7 min.", "Together these used 1.9 vCPU-hours."]}}